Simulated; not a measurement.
{"formula": "MgPd3", "space_group": "I4/mmm", "property": "orbital make-up of the electronic states", "method": {"name": "r²SCAN, with Löwdin's projections of the states", "program": "our DFT code", "known_error": "In our tests on 61 crystals, our DFT code and VASP agreed within 0.05 eV on a centre and 1 point on a share nine times in ten, but another choice of orbitals often changes a share by 10 to 60% of itself, and typically moves a centre by 0.1 eV, or by 0.3 for an early metal's d and 0.7 for a metal's p."}, "notes": ["Our DFT code projects the states on free atoms' orbitals, made orthogonal by Löwdin's method, and our own script averages over energy, so counts and shares are approximate.", "A shell's centre is the mean energy of the middle 80% of its filled states, over all its element's atoms, and its marks are the means around their 10% and 90% points. Its count includes its share of the bonds, so a formally empty shell has one too.", "Energies are from the Fermi level, and states are counted down to −12 eV. A shell may have gaps between its marks, so its centre is a mean and needn't be a level. Weight in a distant band can pull a mark far out, and the centre too.", "Densities of states are of both spins, and are converged to about 5%, except beside narrow peaks and in dips. Those at the Fermi level are averaged over about 0.1 eV, so beside a steep edge they take in its tail.", "The rest of the states lies in shells that aren't named, such as most elements' outer s, or in no orbital, as between the atoms. Most metals' empty p shells aren't projected on, so their neighbours' counts and shares take in part of that weight."], "values": {"filled_shells": {"Pd 4d": {"electrons_per_atom": 9.5, "centre_eV": -2.51, "lower_mark_eV": -4.3, "upper_mark_eV": -0.7}}, "states_at_the_fermi_level_per_eV_per_atom": 0.94, "mean_states_per_eV_per_atom_in_ranges_from_the_fermi_level": {"−1.5 to 0 eV": 1.41, "−0.3 to 0 eV": 1.08, "0 to 0.3 eV": 0.52, "0 to 1.5 eV": 0.31}, "shares_at_the_fermi_level_percent": {"Pd 4d": 88, "the rest": 12}, "states_at_the_fermi_level_per_eV_per_atom_of_its_element": {"Pd 4d": 1.11}}, "structure": {"cell": {"a": 3.931, "c": 15.734}, "sites": [["Mg", "4e", 0, 0, 0.1234], ["Pd", "4c", 0, 0.5, 0], ["Pd", "4d", 0, 0.5, 0.25], ["Pd", "4e", 0, 0, 0.3745]], "relaxed_in": "r²SCAN", "starting_structure": "a calculated one from the Materials Project"}, "ground_state": {"method": "r²SCAN", "program": "our DFT code", "energy_above_hull_meV_per_atom": 0, "magnetic_order": "none"}, "notes_on_the_results": {"notes": ["Within 1.5 eV of the Fermi level the density of states, per eV and atom and averaged over about 0.1 eV, is highest (2.44) at the lower end of that range. Within 1.5 eV of the Fermi level it is lowest (0.18) at +0.55 eV."]}, "run_times": {"this_property": ["Our DFT code, r²SCAN single point with density of states (8 atoms, 9×9×9 k-mesh, 17×17×17 k-mesh for the density of states): 14 s on 16 vCPUs (AMD EPYC)."]}}